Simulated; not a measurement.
{"formula": "MoPt2GeSi2", "space_group": "Pmc2_1", "property": "orbital make-up of the electronic states", "method": {"name": "r²SCAN, with Löwdin's projections of the states", "program": "our DFT code", "known_error": "In our tests on 61 crystals, our DFT code and VASP agreed within 0.05 eV on a centre and 1 point on a share nine times in ten, but another choice of orbitals often changes a share by 10 to 60% of itself, and typically moves a centre by 0.1 eV, or by 0.3 for an early metal's d and 0.7 for a metal's p."}, "notes": ["Our DFT code projects the states on free atoms' orbitals, made orthogonal by Löwdin's method, and our own script averages over energy, so counts and shares are approximate.", "A shell's centre is the mean energy of the middle 80% of its filled states, over all its element's atoms, and its marks are the means around their 10% and 90% points. Its count includes its share of the bonds, so a formally empty shell has one too.", "Energies are from the Fermi level, and states are counted down to −12 eV, or −17 for Mo 4d, Ge 4s, Ge 4p and Si 3p. A shell may have gaps between its marks, so its centre is a mean and needn't be a level. Weight in a distant band can pull a mark far out, and the centre too.", "Densities of states are of both spins, and are converged to about 5%, except beside narrow peaks and in dips. Those at the Fermi level are averaged over about 0.1 eV, so beside a steep edge they take in its tail.", "The rest of the states lies in shells that aren't named, such as most elements' outer s, or in no orbital, as between the atoms. Most metals' empty p shells aren't projected on, so their neighbours' counts and shares take in part of that weight.", "These states are calculated without spin–orbit coupling, which would split Pt 5d."], "structure": {"cell": {"a": 3.511, "b": 9.318, "c": 5.556}, "sites": [["Mo", "2a", 0, 0.1015, 0], ["Pt", "2a", 0, 0.2124, 0.4893], ["Pt", "2b", 0.5, 0.4696, 0.5008], ["Ge", "2b", 0.5, 0.2754, 0.8176], ["Si", "2a", 0, 0.377, 0.1635], ["Si", "2b", 0.5, 0.0648, 0.3256]], "relaxed_in": "r²SCAN", "starting_structure": "a calculated one from the Open Quantum Materials Database"}, "values": {"filled_shells": {"Mo 4d": {"electrons_per_atom": 5.6, "centre_eV": -2.95, "lower_mark_eV": -6.9, "upper_mark_eV": -1.0}, "Pt 5d": {"electrons_per_atom": 8.9, "centre_eV": -4.61, "lower_mark_eV": -7.1, "upper_mark_eV": -2.3}, "Ge 4s": {"electrons_per_atom": 1.4, "centre_eV": -9.64, "lower_mark_eV": -12.1, "upper_mark_eV": -3.9}, "Ge 4p": {"electrons_per_atom": 2.7, "centre_eV": -4.54, "lower_mark_eV": -8.7, "upper_mark_eV": -1.5}, "Si 3p": {"electrons_per_atom": 2.6, "centre_eV": -4.59, "lower_mark_eV": -8.3, "upper_mark_eV": -1.4}}, "states_at_the_fermi_level_per_eV_per_atom": 0.2, "mean_states_per_eV_per_atom_in_ranges_from_the_fermi_level": {"−1.5 to 0 eV": 0.32, "−0.3 to 0 eV": 0.19, "0 to 0.3 eV": 0.24, "0 to 1.5 eV": 0.35}, "shares_at_the_fermi_level_percent": {"Mo 4d": 37, "Pt 5d": 22, "Si 3p": 20, "Ge 4p": 9, "Ge 4s": 3, "the rest": 10}, "states_at_the_fermi_level_per_eV_per_atom_of_its_element": {"Mo 4d": 0.45, "Pt 5d": 0.13, "Ge 4s": 0.031, "Ge 4p": 0.1, "Si 3p": 0.12}}, "ground_state": {"method": "r²SCAN", "program": "our DFT code", "energy_above_hull_meV_per_atom": 5, "magnetic_order": "none"}, "notes_on_the_results": {"notes": ["Within 1.5 eV of the Fermi level the density of states, per eV and atom and averaged over about 0.1 eV, is highest (0.69) at the lower end of that range. Within 1.5 eV of the Fermi level it is lowest (0.18) at −0.35 eV."]}, "run_times": {"this_property": ["Our DFT code, r²SCAN single point with density of states (12 atoms, 280 k-points, 1,596-point k-mesh for the density of states): 49 s on 16 vCPUs (AMD EPYC)."]}}